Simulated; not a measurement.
{"material": "amorphous SiO₂/largely crystalline HfO₂ with an oxide layer of 50% La and 50% Ta", "family": "dipole layers between amorphous silica and largely crystalline hafnia", "design": {"dopant": "La", "codopant": "Ta", "share": 50}, "added_cations_1e14_per_cm2": {"La": 3.63, "Ta": 3.63}, "method": "Learned potentials made this structure. NEP89 quenched the two films, and PET-MAD relaxed them, and then, with every mass set to 25 u, melted the middle of the stack at 5000 K, held it at 3200 K for 4.5 ps, cooled it to 1400 K in 9 ps and then to 100 K, and relaxed it. r²SCAN at 500 eV (PAW, Γ point, dipole correction) then relaxed it for up to 12 steps, towards 0.12 eV/Å. Atoms tagged 0 stayed where the potentials put them, and those tagged 2 moved as one body. The undoped stacks' and crystalline oxides' values were calculated beforehand in the DFT code, with the same PAW files. A threshold shift is the vacuum step of a blank, which is the same stack with a layer of HfO₂, less this stack's.", "check_against_measurements": "This method missed its check: for six elements, differences between mean shifts were 0.32 V off, where 0.25 was allowed and predicting no change gives 0.44. That supports a large change's direction, and not its size. The other quantities are unchecked.", "limits": "There is no silicon channel, gate metal or fixed charge, and the layer was put at the interface by hand. The potentials have no explicit long-range electrostatics. PET-MAD's energies favour large dipoles more than r²SCAN's do, so it probably exaggerates differences between layers. The slab's free faces can set its gap. The melt's height is fixed by an assumed volume for each oxide, which the added thickness mostly repeats.", "note": "This is one small glass. Its step scatters from glass to glass by 0.6 to 1.2 V, depending on the layer, so only the mean of many is a prediction. A state's shares are as the DFT code divides it among the atoms, and another division would give other shares.", "zero_of_the_shifts": "The blank only adds HfO₂ to HfO₂, which should shift nothing, yet its vacuum step lies 0.26 ± 0.05 V from that of the stack with no layer, for an unknown cause. So the zero of these shifts is unsure by about that much, and those from the blank were mostly more negative than the measured ones.", "threshold_shift_of_all_cells_V": {"mean": -0.384, "standard_error": 0.066, "cells": 128, "mean_from_the_stack_with_no_layer": -0.119}, "r2SCAN": {"vacuum_step_hafnia_less_silica_eV": -1.373, "slab_gap_eV": 3.986, "highest_filled_state_shares": {"O": 0.95, "Si": 0.0, "Hf": 0.02, "La": 0.01, "Ta": 0.01}, "lowest_empty_state_shares": {"O": 0.37, "Si": 0.0, "Hf": 0.14, "La": 0.02, "Ta": 0.47}, "threshold_shift_V": 0.606, "largest_force_left_eV_per_angstrom": 0.183, "dopants": {"La": {"effective_coordination_number": 5.32, "oxygen_bond_angstrom": 2.442, "share_of_its_oxygens_on_Si": 0.29, "share_of_its_oxygens_on_Hf": 0.38}, "Ta": {"effective_coordination_number": 4.66, "oxygen_bond_angstrom": 1.907, "share_of_its_oxygens_on_Si": 0.05, "share_of_its_oxygens_on_Hf": 0.58}}, "Si_O_Si_bridges": 47, "oxygens_on_one_Si": 3, "O_O_bonds": 0}, "structure_from_the_learned_potentials": {"cell_angstrom": [10.5, 10.5, 30.0], "elements": "O Si Si O O Si Si O O Si O O O O O O Si Si O O O O O Si O O O O O Si O O Si Si Si O O O O O Si O Si O O Si O Si O O O O O O Si Si Si O Si O Si O O O O O Si Si Si O O O O O Hf O O O O O Hf O Hf O Hf O O O O Hf O O O O O Hf O Hf Hf O Hf O O Hf Hf O O O O Hf O O Hf O O Hf Hf O Hf Hf O Hf Hf O O O Hf O O O O Hf O Hf O O Hf Hf O O O O O O O O O O O La La O La O O O O O Ta Ta O O O Ta O La Ta O", "tags": "100010010110110111110011000011111010011100101100100110011100101100100111222212212121221211222221122221211212112212211212111111212112211222111111111111111111111111111111", "positions_angstrom": [[1.099, 3.827, 10.937], [0.858, 0.258, 6.712], [0.683, 7.931, 6.364], [0.767, 7.976, 7.995], [6.775, 2.68, 13.086], [5.648, 7.048, 6.619], [1.409, 3.101, 6.777], [4.923, 5.91, 12.666], [6.904, 7.275, 5.567], [3.613, 2.626, 13.24], [0.459, 8.541, 12.302], [8.52, 2.298, 8.24], [4.528, 2.153, 11.962], [6.09, 0.096, 12.181], [2.857, 6.079, 8.084], [4.268, 2.132, 14.647], [3.335, 5.965, 13.252], [6.14, 1.748, 11.979], [9.978, 5.845, 11.449], [2.034, 8.798, 10.213], [10.346, 3.455, 6.519], [1.143, 9.414, 5.83], [2.094, 2.052, 13.082], [9.944, 9.618, 11.518], [4.306, 6.373, 5.963], [8.108, 4.556, 7.018], [7.948, 8.412, 7.651], [8.141, 2.042, 5.767], [8.377, 9.44, 11.815], [7.858, 2.786, 9.678], [8.865, 3.65, 10.642], [2.067, 6.14, 10.518], [5.765, 6.479, 11.429], [8.178, 8.204, 6.031], [6.811, 9.426, 11.305], [1.36, 10.481, 8.235], [1.685, 6.778, 5.836], [2.194, 1.579, 10.506], [6.578, 9.503, 9.686], [3.03, 7.596, 12.62], [8.206, 0.493, 6.32], [6.148, 6.028, 7.767], [1.71, 0.976, 11.942], [6.993, 0.261, 7.415], [1.631, 5.645, 12.998], [2.094, 8.645, 11.85], [1.627, 2.932, 8.364], [8.802, 3.104, 6.843], [10.038, 9.412, 9.91], [5.395, 8.51, 7.348], [6.852, 3.969, 9.269], [0.119, 0.569, 11.888], [4.754, 6.304, 10.128], [9.749, 0.4, 6.834], [2.838, 5.842, 6.49], [2.104, 3.072, 9.892], [8.618, 5.271, 10.767], [7.205, 5.677, 11.494], [6.639, 9.308, 8.084], [1.596, 1.596, 6.144], [1.029, 5.345, 11.506], [2.412, 4.269, 6.204], [6.127, 8.024, 11.692], [6.985, 1.747, 10.538], [9.667, 7.594, 5.841], [8.064, 9.692, 5.325], [3.337, 5.667, 9.594], [0.899, 9.18, 9.086], [7.376, 5.182, 8.336], [8.464, 5.944, 9.275], [2.553, 10.135, 12.343], [3.424, 4.042, 9.788], [4.607, 6.509, 22.863], [4.277, 8.259, 24.674], [3.128, 10.009, 24.248], [7.085, 4.759, 24.628], [8.441, 4.969, 20.407], [9.53, 8.262, 24.671], [7.128, 10.013, 22.668], [0.73, 4.734, 20.997], [0.464, 1.259, 23.142], [9.575, 5.056, 17.293], [5.721, 4.758, 23.15], [8.438, 8.181, 20.541], [3.131, 3.009, 24.246], [1.833, 4.765, 24.624], [5.728, 10.057, 19.178], [7.134, 6.503, 22.666], [3.086, 9.623, 18.68], [7.352, 10.056, 20.518], [4.604, 3.009, 22.855], [4.603, 10.012, 22.864], [9.855, 6.513, 22.858], [1.832, 1.259, 24.614], [9.529, 4.765, 24.675], [2.062, 9.869, 20.572], [3.263, 8.182, 20.797], [8.384, 6.51, 24.251], [5.719, 1.262, 23.153], [9.527, 1.255, 24.67], [8.382, 3.01, 24.256], [4.877, 7.95, 17.143], [1.879, 3.013, 22.662], [2.156, 3.001, 20.525], [4.683, 4.731, 19.223], [7.134, 3.01, 22.67], [3.324, 1.122, 20.494], [9.855, 3.013, 22.866], [0.782, 1.274, 20.908], [9.997, 1.225, 19.237], [9.848, 10.01, 22.853], [7.088, 8.259, 24.62], [10.026, 4.64, 19.192], [1.879, 10.006, 22.661], [1.883, 6.509, 22.662], [7.428, 2.994, 20.546], [7.188, 6.565, 20.603], [4.273, 1.264, 24.674], [4.608, 8.269, 19.3], [3.131, 6.508, 24.249], [0.898, 3.153, 18.968], [1.565, 9.743, 17.248], [1.899, 6.543, 20.531], [5.792, 6.5, 19.144], [3.191, 6.584, 18.758], [6.83, 9.149, 15.619], [0.47, 4.764, 23.147], [1.724, 5.404, 16.458], [1.836, 8.261, 24.618], [2.545, 0.299, 15.89], [0.776, 8.233, 21.099], [8.382, 10.009, 24.25], [7.085, 1.264, 24.629], [9.655, 8.312, 18.84], [5.936, 8.285, 21.006], [4.275, 4.755, 24.669], [0.468, 8.263, 23.143], [5.717, 8.261, 23.15], [3.491, 2.965, 18.891], [6.0, 1.326, 20.94], [5.975, 4.724, 21.005], [8.503, 1.242, 20.865], [0.606, 1.062, 17.507], [3.223, 4.806, 20.631], [7.664, 3.252, 15.761], [4.504, 4.91, 17.127], [10.386, 8.565, 16.901], [8.63, 10.189, 18.888], [8.835, 2.898, 19.012], [5.916, 4.186, 14.684], [4.729, 10.416, 15.469], [3.672, 6.317, 14.812], [0.413, 7.016, 15.178], [2.343, 8.047, 16.284], [8.027, 7.483, 17.961], [9.451, 5.44, 14.508], [0.607, 9.769, 19.184], [0.247, 2.955, 15.472], [3.27, 6.374, 16.706], [6.706, 7.643, 16.613], [6.793, 6.217, 15.51], [3.537, 4.218, 13.445], [4.704, 1.182, 17.359], [4.81, 1.401, 19.198], [5.973, 3.007, 19.078], [2.165, 2.574, 16.583], [9.31, 4.061, 15.732], [0.316, 6.585, 19.167]]}, "structure_after_r2SCAN": {"cell_angstrom": [10.5, 10.5, 30.0], "elements": "O Si Si O O Si Si O O Si O O O O O O Si Si O O O O O Si O O O O O Si O O Si Si Si O O O O O Si O Si O O Si O Si O O O O O O Si Si Si O Si O Si O O O O O Si Si Si O O O O O Hf O O O O O Hf O Hf O Hf O O O O Hf O O O O O Hf O Hf Hf O Hf O O Hf Hf O O O O Hf O O Hf O O Hf Hf O Hf Hf O Hf Hf O O O Hf O O O O Hf O Hf O O Hf Hf O O O O O O O O O O O La La O La O O O O O Ta Ta O O O Ta O La Ta O", "tags": "100010010110110111110011000011111010011100101100100110011100101100100111222212212121221211222221122221211212112212211212111111212112211222111111111111111111111111111111", "positions_angstrom": [[1.06, 3.818, 10.913], [0.858, 0.258, 6.712], [0.683, 7.931, 6.364], [0.767, 7.976, 7.995], [6.648, 2.722, 12.972], [5.648, 7.048, 6.619], [1.409, 3.101, 6.777], [4.944, 5.992, 12.674], [6.904, 7.275, 5.567], [3.534, 2.647, 13.049], [0.425, 8.5, 12.227], [8.52, 2.298, 8.24], [4.448, 1.992, 11.86], [6.102, 0.081, 12.186], [2.857, 6.079, 8.084], [4.095, 2.263, 14.526], [3.284, 5.943, 13.112], [6.08, 1.724, 11.896], [9.958, 5.845, 11.43], [2.034, 8.786, 10.197], [10.346, 3.455, 6.519], [1.143, 9.414, 5.83], [2.01, 2.051, 13.04], [9.919, 9.585, 11.484], [4.306, 6.373, 5.963], [8.108, 4.556, 7.018], [7.948, 8.412, 7.651], [8.141, 2.042, 5.767], [8.359, 9.397, 11.798], [7.847, 2.776, 9.672], [8.837, 3.63, 10.657], [2.071, 6.107, 10.538], [5.757, 6.484, 11.402], [8.178, 8.204, 6.031], [6.805, 9.412, 11.286], [1.36, 10.481, 8.235], [1.685, 6.778, 5.836], [2.135, 1.555, 10.491], [6.575, 9.513, 9.677], [3.015, 7.571, 12.56], [8.206, 0.493, 6.32], [6.148, 6.028, 7.767], [1.638, 0.95, 11.92], [6.993, 0.261, 7.415], [1.54, 5.66, 13.011], [2.049, 8.626, 11.833], [1.627, 2.932, 8.364], [8.802, 3.104, 6.843], [10.017, 9.416, 9.874], [5.395, 8.51, 7.348], [6.852, 3.969, 9.269], [0.057, 0.543, 11.874], [4.742, 6.282, 10.112], [9.749, 0.4, 6.834], [2.838, 5.842, 6.49], [2.081, 3.057, 9.891], [8.602, 5.255, 10.767], [7.191, 5.691, 11.468], [6.639, 9.308, 8.084], [1.596, 1.596, 6.144], [0.994, 5.326, 11.503], [2.412, 4.269, 6.204], [6.096, 8.033, 11.663], [6.955, 1.712, 10.482], [9.667, 7.594, 5.841], [8.064, 9.692, 5.325], [3.327, 5.637, 9.591], [0.899, 9.18, 9.086], [7.376, 5.182, 8.336], [8.47, 5.929, 9.269], [2.497, 10.119, 12.338], [3.41, 4.014, 9.78], [4.391, 6.2, 22.546], [4.061, 7.949, 24.357], [2.912, 9.7, 23.931], [6.869, 4.45, 24.311], [8.245, 4.671, 20.056], [9.314, 7.953, 24.354], [6.912, 9.703, 22.352], [0.502, 4.401, 20.666], [0.248, 0.95, 22.825], [9.469, 4.71, 16.877], [5.505, 4.449, 22.833], [8.256, 7.942, 20.433], [2.915, 2.699, 23.929], [1.617, 4.455, 24.307], [5.519, 9.743, 18.89], [6.918, 6.194, 22.35], [2.854, 9.269, 18.386], [7.145, 9.764, 20.233], [4.388, 2.7, 22.538], [4.387, 9.702, 22.547], [9.639, 6.203, 22.542], [1.616, 0.95, 24.297], [9.313, 4.455, 24.358], [1.872, 9.582, 20.27], [3.02, 7.876, 20.545], [8.168, 6.2, 23.934], [5.503, 0.952, 22.836], [9.311, 0.946, 24.353], [8.166, 2.701, 23.94], [4.659, 7.627, 16.913], [1.663, 2.704, 22.345], [1.938, 2.693, 20.214], [4.511, 4.407, 18.977], [6.918, 2.7, 22.353], [3.113, 0.79, 20.178], [9.639, 2.704, 22.549], [0.568, 0.979, 20.603], [9.796, 0.904, 18.914], [9.632, 9.7, 22.536], [6.872, 7.95, 24.303], [9.831, 4.311, 18.844], [1.663, 9.697, 22.344], [1.667, 6.199, 22.345], [7.243, 2.714, 20.228], [7.031, 6.312, 20.244], [4.057, 0.954, 24.357], [4.373, 7.964, 19.049], [2.915, 6.199, 23.932], [0.705, 2.832, 18.634], [1.372, 9.377, 16.932], [1.704, 6.199, 20.223], [5.538, 6.209, 18.898], [2.98, 6.252, 18.518], [6.638, 9.117, 15.671], [0.254, 4.454, 22.83], [1.665, 4.859, 16.195], [1.62, 7.952, 24.302], [2.453, -0.123, 15.586], [0.494, 7.899, 20.719], [8.166, 9.699, 23.933], [6.869, 0.954, 24.312], [9.536, 8.014, 18.794], [5.727, 7.988, 20.702], [4.059, 4.446, 24.352], [0.252, 7.954, 22.826], [5.501, 7.951, 22.833], [3.31, 2.668, 18.634], [5.791, 1.025, 20.64], [5.793, 4.407, 20.693], [8.3, 0.97, 20.551], [0.427, 0.697, 17.186], [3.011, 4.489, 20.373], [7.26, 2.93, 15.705], [4.435, 4.645, 16.905], [10.082, 8.242, 16.767], [8.447, 9.854, 18.644], [8.641, 2.591, 18.657], [5.785, 4.264, 14.559], [4.693, 10.388, 15.061], [3.682, 6.041, 14.691], [-0.044, 6.439, 15.308], [1.964, 7.549, 16.084], [7.769, 7.162, 18.044], [9.063, 4.811, 14.196], [0.428, 9.507, 18.901], [-0.09, 2.395, 15.174], [3.082, 6.008, 16.505], [6.539, 7.547, 16.587], [6.864, 6.247, 15.395], [3.482, 4.229, 12.907], [4.493, 0.886, 17.081], [4.618, 1.105, 18.905], [5.8, 2.686, 18.768], [1.919, 2.218, 16.213], [8.989, 3.507, 15.47], [0.155, 6.225, 18.81]]}, "run_times": ["melt and quench of 2 cells with the learned potential PET-MAD, 64 runs (168 atoms): 2,310 to 6,753 s each on 4 vCPUs (AMD EPYC, Intel Xeon).", "r²SCAN relaxation, 128 runs (168 atoms): 128 to 709 s each on 16 vCPUs (AMD EPYC, Intel Xeon).", "HSE06 single point, 4 runs (168 atoms): 451 to 754 s each on 16 vCPUs (AMD EPYC)."]}